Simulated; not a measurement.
{"formula": "Ba5Au2Ga", "space_group": "I4/mcm", "property": "electric field gradients and quadrupole couplings", "method": {"name": "r²SCAN", "program": "dft", "known_error": "These runs use the DFT code's usual PAW data, as the ground state did."}, "notes": ["The gradients are for atoms at rest. Vzz is the tensor's principal value of largest size. A coupling is the size of eQVzz/h, for the isotope's tabulated quadrupole moment Q (Stone, IAEA, INDC(NDS)-0833, 2021). A site's number counts its element's sites in the structure's order.", "Spin–orbit coupling is left out, which can move the gradients at and beside Au. In our tests it moved some heavy elements' by next to nothing, and Bi's in Bi₂Se₃ by over half.", "The gradients are those of the magnetic state, whose order, uneven filling of the orbitals or slight distortion can give a site a gradient or an asymmetry that the structure's symmetry forbids. Where it makes a site's atoms differ, the largest is given. An NQR line leaves out the hyperfine field of that order, which would split it."], "caution": "Some of these results are doubtful; see the notes after them.", "structure": {"cell": {"a": 8.852, "c": 15.834}, "sites": [["Ba", "4c", 0, 0, 0], ["Ba", "16l", 0.1718, 0.6718, 0.1423], ["Au", "8h", 0.3802, 0.8802, 0], ["Ga", "4a", 0, 0, 0.25]], "relaxed_in": "r²SCAN", "starting_structure": "a calculated one from the Alexandria database"}, "values": {"sites": {"Ba1": {"Vzz_1e21_V_per_m2": null}, "Ba2": {"Vzz_1e21_V_per_m2": -3.51, "asymmetry": 0.45, "isotope": "137Ba", "quadrupole_coupling_size_MHz": 20.0, "highest_NQR_line_MHz": 10.3}, "Au": {"Vzz_1e21_V_per_m2": 16.1, "asymmetry": 0.91, "Vzz_axis": "along c", "isotope": "197Au", "quadrupole_coupling_size_MHz": 213, "highest_NQR_line_MHz": 120}, "Ga": {"Vzz_1e21_V_per_m2": 0.42, "asymmetry": 0.0, "isotope": "69Ga", "quadrupole_coupling_size_MHz": 1.74, "highest_NQR_line_MHz": 0.87}}}, "ground_state": {"method": "r²SCAN", "program": "dft", "energy_above_hull_meV_per_atom": 29, "magnetic_order": "ferromagnetic", "kind_of_order_is_decided_in_this_method": false}, "notes_on_the_results": {"notes": ["In 10²¹ V/m², Vzz comes out as −0.12 (asymmetry 0.00) at Ba1. That isn't given as a value, since it changes much with the k-points.", "By Löwdin's projections in the DFT code, Au's d orbitals hold 9.70 electrons, and dxy + dx²−y² − (dxz + dyz)/2 − dz² is −0.01, with z along the axis of Vzz. These counts move charge from anions to cations, so they compare only between sites with like neighbours, and to about 0.03 electron. A positive imbalance makes Vzz more positive, but uneven p orbitals, which aren't counted, often outweigh it.", "The gradient at Au is less sure than the known error says. Those of linear gold(I) were 11 to 38% too small, and those of square-planar gold(III) up to 1.9 mm/s off, most of all where the measured one is near zero.", "At Ba2 and Ga, a coarser mesh of k-points may change the gradient by up to a quarter, or by 0.04 × 10²¹ V/m² where it is small.", "Where the asymmetry is near 1, Vzz's sign and axis say little.", "The remaining notes are on the crystal's structure and ground state.", "The magnetic order is undecided, since no order with opposed spins was tried. DFT often gives a metal weak moments that the real one lacks, so this one's may not be real."]}, "run_times": {"this_property": ["r²SCAN single point with electric field gradients (16 atoms, 300 k-points, spin-polarised): 2.4 min on 16 vCPUs (Intel Xeon).", "r²SCAN single point with electric field gradients on a coarser k-mesh as a check (16 atoms, 144 k-points, spin-polarised): 5.8 min on 4 vCPUs (Intel Xeon).", "r²SCAN single point (16 atoms, 144 k-points, spin-polarised): 62 s on 16 vCPUs (AMD EPYC).", "Together these used 79 vCPU-minutes."]}}